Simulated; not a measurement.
{"formula": "HfZrAsP", "space_group": "P6_3mc", "property": "electric field gradients and quadrupole couplings", "method": {"name": "r²SCAN", "program": "dft", "known_error": "In our tests on 74 crystals, 83 quadrupole couplings of various elements lay typically 10% from the measured ones, and within 25% four times in five, though small ones can be far off."}, "notes": ["The gradients are for atoms at rest. Vzz is the tensor's principal value of largest size. A coupling is the size of eQVzz/h, for the isotope's tabulated quadrupole moment Q (Stone, IAEA, INDC(NDS)-0833, 2021).", "Spin–orbit coupling is left out, which can move the gradients at and beside Hf. In our tests it moved some heavy elements' by next to nothing, and Bi's in Bi₂Se₃ by over half."], "caution": "Some of these results are doubtful; see the notes after them.", "values": {"sites": {"Hf": {"Vzz_1e21_V_per_m2": -7.42, "asymmetry": 0.0, "isotope": "177Hf", "quadrupole_coupling_size_MHz": 604, "highest_NQR_line_MHz": 130}, "Zr": {"Vzz_1e21_V_per_m2": -2.81, "asymmetry": 0.0, "isotope": "91Zr", "quadrupole_coupling_size_MHz": 12.0, "highest_NQR_line_MHz": 3.59}, "As": {"Vzz_1e21_V_per_m2": -0.61, "asymmetry": 0.0, "Vzz_axis": "along c", "isotope": "75As", "quadrupole_coupling_size_MHz": 4.58, "highest_NQR_line_MHz": 2.29}, "P": {"Vzz_1e21_V_per_m2": 0.75, "asymmetry": 0.0}}}, "structure": {"cell": {"a": 3.737, "c": 12.631}, "sites": [["Hf", "2b", "1/3", "2/3", 0], ["Zr", "2b", "1/3", "2/3", 0.2762], ["As", "2b", "1/3", "2/3", 0.6361], ["P", "2a", 0, 0, 0.3903]], "relaxed_in": "r²SCAN", "starting_structure": "a calculated one from the Open Quantum Materials Database"}, "ground_state": {"method": "r²SCAN", "program": "dft", "energy_above_hull_meV_per_atom": 0, "magnetic_order": "none"}, "notes_on_the_results": {"notes": ["By Löwdin's projections, As's p orbital along the axis of Vzz holds 1.31 electrons, and the two across it 1.28 each on average. These counts move charge from anions to cations, so they compare only between sites with like neighbours, and to about 0.03 electron. In our tests an imbalance of under 0.2 electron followed the gradient poorly.", "At Hf, Zr and P, a coarser mesh of k-points may change the gradient by up to a quarter, or by 0.04 × 10²¹ V/m² where it is small."]}, "run_times": {"this_property": ["r²SCAN single point with electric field gradients (8 atoms, 3,388 k-points): 12 s on 16 vCPUs (AMD EPYC).", "r²SCAN single point with electric field gradients (8 atoms, 1,445 k-points): 33 s on 4 vCPUs (AMD EPYC).", "r²SCAN single point (8 atoms, 676 k-points): 32 s on 4 vCPUs (AMD EPYC).", "Together these used 7.5 vCPU-minutes."]}}